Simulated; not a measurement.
{"subject": "Diffusion of one Bi adatom on Al(110)", "series": ["Adatoms on Al(110), in which the adatom changes", "Bi adatoms on metals' fcc (110) faces, in which the substrate's metal changes"], "substrate": "The cell has Al₈₄ and one adatom, in 11.28 × 11.97 Å at 90°, and is 24.0 Å high. It was cut from the fcc crystal (a = 3.990 Å in r²SCAN+rVV10), with close-packed rows along x, and its lowest 36 atoms are held. The clean slab was relaxed in each semilocal method, also from one random shake, which found nothing lower by over 0.02 eV. No other reconstruction was tried, whatever the real face does.", "method": {"r²SCAN+rVV10": "Plane-wave PAW in the DFT code, with a cutoff of 450 eV (the middle of a smooth one), 3 × 3 k-points centred on Γ, Gaussian smearing of 0.15 eV extrapolated to zero, and a dipole correction. Sites and saddles were run without spin, unless a test of each found a lower magnetic state. Each site and saddle is converged to 0.03 eV/Å on DFT's own forces, and each saddle's DFT curvature along its path is negative or nearly zero, unless a doubt says otherwise. Forces had an SCF tolerance of 1e-6 eV an atom, which is looser than the default. Each energy had the default, and the program's search for lower electronic states.", "PBEsol": "Converged in the same way at its own lattice constant (+0.6%), with a cutoff of 420 eV. Its points began at r²SCAN+rVV10's, and it had no search of its own for other sites or paths.", "RPBE": "Converged in the same way at its own lattice constant (+1.9%), with a cutoff of 420 eV. Its points began at r²SCAN+rVV10's, and it had no search of its own for other sites or paths.", "search": "The learned potential PET-MAD-S v1.6.0 and then PET-OMAD-S v1.0.0, corrected to this case's 23 r²SCAN+rVV10 points, proposed the structures. From 7 unlike places it found 1 site and traced 2 paths between sites, and 2 exchanges with one surface atom, of which DFT followed the lowest if it came within about 0.6 eV of the hops. Every energy here is DFT's, but which sites a saddle joins, and the stability of each point in other directions, rest on that corrected potential.", "left_out": "The energies have no zero-point or thermal part, and no spin–orbit coupling. The cell is neutral, and the surface has no defects but those named."}, "known_errors": ["Against 87 measured barriers on flat faces, mostly of metals, r²SCAN+rVV10's median error is 26% (0.08 eV), more often too high than too low, which misses our mark of 20%. Between cases that share an adatom or a substrate and differ by over 0.1 eV, it has the right order in 169 of 186 pairs, with a mean error of 47% of the mean difference. The measurements have errors too, and those of different laboratories sometimes differ severalfold. On the 67 that all three have, the median errors are 25% in r²SCAN+rVV10, 26% in PBEsol and 19% in RPBE.", "Against 26 measured adsorption energies of metal atoms, nearly all on metals, r²SCAN+rVV10's median error is 26% (0.53 eV; always guessing the measured median gives 15%), and it binds too strongly in 21. That misses our mark of 10%.", "A harder search from other starts, begun on another potential, was made for 24 random cases of this sort. It changed none of 31 barriers by over 0.03 eV, and 2 more had a value in only one of the searches. Rearranged structures are only met by chance, and it met one over 0.1 eV below the usual search's lowest in 1 of those cases. In one its lowest site was 1.6 eV (20%) higher.", "In 15 random cases on flat metals, two more layers with a finer k-mesh and more vacuum changed barriers by a mean of 0.01 eV (2% of their mean size) and at most 0.03 eV, and adsorption energies by a mean of 0.04 eV (1% or less of their mean size) and at most 0.14 eV. In 1 case the larger cell gave no barrier. In one more the two cells' lowest sites were unlike structures, 2.8 eV apart.", "In 11 random cases on flat metals, a wider cell changed barriers by a mean of 0.01 eV (3% of their mean size) and at most 0.07 eV, and adsorption energies by a mean of 0.04 eV (1% of their mean size) and at most 0.11 eV. In one more the two cells' lowest sites were unlike structures, 1.1 eV apart."], "meanings": "An adsorption energy is from the clean slab and the free atom, and is negative where the atom binds. A barrier for hopping is the highest saddle on the lowest route that was found from the adatom's lowest site to a copy of it, less that site's energy. A structure counts as rearranged, and not as a site, if an atom of the slab has left its place, or if the adatom lies over 2 Å below where it would touch the slab from above (by covalent radii). In an exchange the adatom takes a surface atom's place, and that atom becomes the adatom. Its barrier also counts from the lowest site.", "energies_eV": {"barrier for hopping, in the easiest direction": {"r²SCAN+rVV10": 0.68, "PBEsol": 0.622, "RPBE": 0.576}, "barrier for hopping, in any other direction": {"r²SCAN+rVV10": 0.707, "PBEsol": 0.781, "RPBE": 0.612}, "barrier for exchange with a surface atom": {"r²SCAN+rVV10": 0.727, "PBEsol": 0.676, "RPBE": 0.639}, "adsorption energy": {"r²SCAN+rVV10": -3.326, "PBEsol": -3.752, "RPBE": -2.931}}, "agreement_between_methods": ["The barrier for hopping spans 0.104 eV among these 3 methods, or 17% of their mean size.", "The adsorption energy spans 0.821 eV among these 3 methods, or 25% of their mean size.", "Of the easiest hop and exchange, the easiest hop is lower in r²SCAN+rVV10, PBEsol and RPBE.", "They agree on the sign of each energy that more than one of them gives."], "rates_per_second": {"about": "At 25, 100, 250 and 400 °C, for crossing one copy of that saddle from the site that its barrier counts from, by transition-state theory with no tunnelling or recrossing. Every method takes r²SCAN+rVV10's prefactors, which treat the adatom alone, on a held slab, as a quantum harmonic oscillator. The prefactors haven't been checked against measurements, and an error of 0.1 eV in a barrier changes a rate 49-fold at 25 °C and 5.6-fold at 400 °C.", "hopping, in the easiest direction": {"prefactor": "1.0e12, 1.0e12, 1.0e12, 1.0e12 (from vibrations of 1.5, 1.5 and 2.6 THz at the site, and 2.2 and 2.5 THz across the saddle)", "r²SCAN+rVV10": "3.3e0, 6.7e2, 2.9e5, 8.3e6", "PBEsol": "3.1e1, 4.1e3, 1.0e6, 2.3e7", "RPBE": "1.9e2, 1.7e4, 2.9e6, 5.0e7", "fastest_over_slowest": "57, 25, 10, 6"}, "hopping, in any other direction": {"prefactor": "7.8e11, 7.8e11, 7.8e11, 7.8e11 (from vibrations of 1.5, 1.5 and 2.6 THz at the site, and 2.4 and 3.2 THz across the saddle)", "r²SCAN+rVV10": "8.7e-1, 2.2e2, 1.2e5, 4.0e6", "PBEsol": "4.9e-2, 2.2e1, 2.3e4, 1.1e6", "RPBE": "3.5e1, 4.2e3, 9.9e5, 2.0e7", "fastest_over_slowest": "7.2e2, 1.9e2, 42, 18"}, "exchange with a surface atom": {"prefactor": "1.0e12, 1.0e12, 1.0e12, 1.0e12 (assumed to be that for hopping in the easiest direction, so these rates may be tenfold off or more)", "r²SCAN+rVV10": "5.3e-1, 1.6e2, 1.0e5, 3.7e6", "PBEsol": "3.8e0, 7.6e2, 3.2e5, 8.9e6", "RPBE": "1.6e1, 2.4e3, 7.2e5, 1.7e7", "fastest_over_slowest": "31, 15, 7, 4.6"}}, "routes_in_r²SCAN+rVV10": {"barrier for hopping, in the easiest direction": "The route runs along the close-packed rows. On the corrected potential the route has 1 move, of 2.8 Å, and advances by (-2.8, 0.0) Å.", "barrier for hopping, in any other direction": "The route runs across the close-packed rows. On the corrected potential the route has 1 move, of 4.0 Å, and advances by (0.0, -4.0) Å.", "barrier for exchange with a surface atom": "On the corrected potential the Al atom that is pushed out ends 5.1 Å from where the adatom was, across the close-packed rows."}, "sites_and_saddles_in_r²SCAN+rVV10": {"lowest site": {"place": "a hollow of the trough", "nearest_neighbours_A": "4 Al at 2.93, 1 Al at 3.01", "height_over_the_clean_slab's_outermost_atom_A": 1.63, "most_displaced_atom_of_the_slab": "Al, by 0.13 Å", "adatom's_Bader_charge_e": -0.82, "adatom's_Hirshfeld_moment_muB": 0.0, "change_in_the_work_function_eV": -0.02, "atoms_around_the_adatom_A": "Bi 0.00 0.00 0.00; Al -1.50 -1.95 -1.60; Al 1.50 -1.95 -1.59; Al 1.50 1.95 -1.59; Al -1.50 1.95 -1.60; Al 0.00 0.00 -3.01; Al -2.87 0.00 -2.99; Al 2.87 0.00 -2.99"}, "saddle of the hop in the easiest direction": {"energy_over_the_lowest_site_eV": 0.68, "place": "a long bridge, in the trough", "nearest_neighbours_A": "2 Al at 2.73", "height_over_the_clean_slab's_outermost_atom_A": 1.77, "most_displaced_atom_of_the_slab": "Al, by 0.10 Å", "adatom's_Hirshfeld_moment_muB": 0.0, "change_in_the_work_function_eV": 0.06, "adatom's_rough_share_of_the_motion_along_the_path": 0.92, "atoms_around_the_adatom_A": "Bi 0.00 0.00 0.00; Al 0.00 -2.09 -1.76; Al 0.00 2.10 -1.76; Al 1.42 0.00 -3.02; Al -1.42 0.00 -3.03; Al -2.86 -2.01 -1.77; Al 2.86 -2.01 -1.77; Al -2.86 2.01 -1.77; Al 2.86 2.01 -1.77"}, "saddle of the hop in another direction": {"energy_over_the_lowest_site_eV": 0.707, "place": "a short bridge, on a row", "nearest_neighbours_A": "2 Al at 2.66", "height_over_the_clean_slab's_outermost_atom_A": 2.13, "most_displaced_atom_of_the_slab": "Al, by 0.22 Å", "adatom's_Bader_charge_e": -0.95, "adatom's_Hirshfeld_moment_muB": 0.0, "change_in_the_work_function_eV": 0.12, "adatom's_rough_share_of_the_motion_along_the_path": 0.94, "atoms_around_the_adatom_A": "Bi 0.00 0.00 0.00; Al -1.63 0.00 -2.10; Al 1.63 0.00 -2.10; Al 0.00 -1.96 -3.38; Al 0.00 1.96 -3.38; Al -1.42 -3.97 -2.13; Al 1.42 -3.97 -2.13; Al -1.42 3.97 -2.14; Al 1.42 3.97 -2.13"}, "saddle of the exchange": {"energy_over_the_lowest_site_eV": 0.727, "nearest_neighbours_A": "1 Al at 2.75, 1 Al at 2.92, 1 Al at 2.96", "height_over_the_clean_slab's_outermost_atom_A": 1.2, "most_displaced_atom_of_the_slab": "Al, by 2.44 Å, with its neighbours 1 Al at 2.65, 1 Al at 2.67, 1 Al at 2.68, 1 Al at 2.91, 1 Bi at 2.92 Å", "adatom's_Hirshfeld_moment_muB": 0.0, "change_in_the_work_function_eV": 0.15, "adatom's_rough_share_of_the_motion_along_the_path": 0.39, "atoms_around_the_adatom_A": "Bi 0.00 0.00 0.00; Al 2.45 -0.53 -1.14; Al -1.73 -2.35 -0.01; Al 0.80 1.38 -2.49; Al -2.00 1.34 -2.39; Al 0.70 -2.37 -2.32; Al -0.59 3.41 -1.17; Al -3.48 -0.69 -1.14; Al -0.62 -0.55 -3.99"}, "end of the exchange": {"nearest_neighbours_A": "1 Al at 2.82, 1 Al at 2.99, 1 Al at 3.04, 1 Al at 3.07, 1 Al at 3.19, 1 Al at 3.33", "height_over_the_clean_slab's_outermost_atom_A": 0.84, "most_displaced_atom_of_the_slab": "Al, by 2.97 Å, with its neighbours 1 Al at 2.66, 2 Al at 2.71, 1 Al at 2.75, 1 Bi at 2.99 Å", "place": "in the place of the atom that it pushed out", "adatom's_Hirshfeld_moment_muB": 0.0, "change_in_the_work_function_eV": 0.14, "atoms_around_the_adatom_A": "Bi 0.00 0.00 0.00; Al 2.70 -0.09 -0.82; Al -1.91 -2.23 0.54; Al 1.10 1.85 -2.15; Al 1.04 -2.00 -2.09; Al -1.73 1.77 -2.01; Al -3.23 -0.24 -0.74; Al -1.77 -2.12 -2.20; Al -0.35 -0.13 -3.61; Al -0.32 3.85 -0.84; Al -0.34 -4.02 -0.74"}}, "clean_surface": {"work_function_eV": {"r²SCAN+rVV10": 4.03, "PBEsol": 4.01, "RPBE": 3.91}}, "free_atom": {"moment_muB": {"r²SCAN+rVV10": 3.0, "PBEsol": 3.0, "RPBE": 3.0}}, "run_times": ["r²SCAN+rVV10 relaxation of a bulk metal in the DFT code (1 atoms): 7 s on 8 vCPUs (AMD EPYC).", "r²SCAN+rVV10 relaxation of a clean slab (84 atoms): 137 s on 16 vCPUs (AMD EPYC).", "search for sites and paths on the learned potential PET-MAD-S v1.6.0 (85 atoms): 208 s on 8 vCPUs (AMD EPYC).", "r²SCAN+rVV10 single points that steer the search in the DFT code, 4 runs (85 atoms): 10 to 14 s each on one H100.", "search for sites and paths on the learned potential PET-OMAD-S v1.0.0, corrected to the DFT points so far, 4 runs (85 atoms): 153 to 241 s each on 8 vCPUs (AMD EPYC, Intel Xeon).", "r²SCAN+rVV10 points that settle a minimum, and its search for lower states, in the DFT code, 2 runs (85 atoms): 25 to 30 s each on one H100.", "r²SCAN+rVV10 points that settle a saddle, and its search for lower states, in the DFT code, 3 runs (85 atoms): 27 to 32 s each on one H100.", "r²SCAN+rVV10 single point of a clean slab, with the search for lower states, in the DFT code (84 atoms): 140 s on 16 vCPUs (AMD EPYC).", "r²SCAN+rVV10 states of a free atom in the DFT code (1 atoms): 44 s on 8 vCPUs (AMD EPYC).", "r²SCAN+rVV10 single points for the adatom's vibrations in the DFT code, 3 runs (85 atoms): 17 to 19 s each on one H100.", "PBEsol relaxation of a bulk metal in the DFT code (1 atoms): 5 s on 8 vCPUs (AMD EPYC).", "PBEsol relaxation of a clean slab, 2 runs (84 atoms): 12 to 55 s each on 16 vCPUs (AMD EPYC).", "PBEsol single point of a clean slab, with the search for lower states, in the DFT code (84 atoms): 99 s on 16 vCPUs (AMD EPYC).", "PBEsol states of a free atom in the DFT code (1 atoms): 13 s on 8 vCPUs (AMD EPYC).", "PBEsol points that settle a minimum, and its search for lower states, in the DFT code (85 atoms): 39 s on one H100.", "PBEsol points that settle a saddle, and its search for lower states, in the DFT code, 3 runs (85 atoms): 25 to 63 s each on one H100.", "RPBE relaxation of a bulk metal in the DFT code (1 atoms): 6 s on 8 vCPUs (AMD EPYC).", "RPBE relaxation of a clean slab, 2 runs (84 atoms): 13 to 66 s each on 16 vCPUs (AMD EPYC).", "RPBE single point of a clean slab, with the search for lower states, in the DFT code (84 atoms): 122 s on 16 vCPUs (AMD EPYC).", "RPBE states of a free atom in the DFT code (1 atoms): 14 s on 8 vCPUs (AMD EPYC).", "RPBE points that settle a minimum, and its search for lower states, in the DFT code (85 atoms): 19 s on one H100.", "RPBE points that settle a saddle, and its search for lower states, in the DFT code, 3 runs (85 atoms): 23 to 28 s each on one H100."]}